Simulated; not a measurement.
{"formula": "Ge3N4", "space_group": "Fd-3m", "property": "surface energy and band edges", "of": {"face": "(1 0 0)", "terminations": ["Ge2N4, with Ge at 1.03 Å beneath it as cut", "Ge, with Ge2N4 at 1.03 Å beneath it as cut"]}, "method": {"name": "r²SCAN on a slab", "program": "dft"}, "notes": ["The cut breaks 17.8 Ge–N (1.89 to 1.99 Å) bonds per nm², for the two new faces together.", "The slab's two sides differ, so its energy and stress are their means, and any pair of numbers is in the order of the terminations.", "The slab is bare and stoichiometric. A learned potential (PET-OMat) chose its cut.", "The remaining notes are on the crystal's structure and ground state.", "The gap in r²SCAN is typically 20 to 30% too narrow, by our tests."], "caution": "Some of these results are doubtful; see the notes after them.", "structure": {"origin_choice": 2, "cell": {"a": 8.215}, "sites": [["Ge", "8a", 0.125, 0.125, 0.125], ["Ge", "16d", 0.5, 0.5, 0.5], ["N", "32e", 0.2581, 0.2581, 0.2581]], "relaxed_in": "r²SCAN", "starting_structure": "a calculated one from the Materials Project", "slab": {"atoms": 70, "thickness_A": 20.5, "surface_cell": {"a": 5.81, "b": 5.81, "gamma": 90.0}}}, "values": {"mean_surface_energy_J_per_m2": null, "ionisation_energy_eV": null, "electron_affinity_eV": null}, "ground_state": {"method": "r²SCAN", "program": "dft", "energy_above_hull_meV_per_atom": 108, "magnetic_order": "none"}, "notes_on_the_results": {"notes": ["As cut, the slab has an electric field inside, from a polar cut or from charge that passes between its sides, and it wasn't relaxed. Another termination of this face needn't have one. Such a field tilts a slab's levels, and makes its energy depend on its thickness. So its figures are unreliable, and none is given as a value.", "The remaining notes are on the crystal's structure and ground state.", "The crystal lies 108 meV per atom above another structure of this formula, one from the Materials Project in space group P31c."], "on_the_method": {"known_error": "None applies, since it gives no value."}}, "run_times": {"this_property": ["The learned potential PET-OMat, first guess at the structure, which DFT may not use (14 atoms): 7 s on 4 vCPUs (AMD EPYC).", "The learned potential PET-OMat, screening and relaxations of candidate slabs, 4 runs (at most 128 atoms): from 1.7 min (1 face) to 7.1 min (8 faces) on 16 vCPUs, summing to 13 min.", "r²SCAN single point, 25 runs: from 13 s (70 atoms, 16 k-points, cell with vacuum) to 12 min (140 atoms, 60 k-points, cell with vacuum) on 16 vCPUs (AMD EPYC), summing to 48 min.", "r²SCAN single point, 13 runs: from 6 s (14 atoms, 96 k-points) to 90 s (14 atoms, 1,620 k-points) on 4 vCPUs (AMD EPYC), summing to 6.0 min.", "r²SCAN relaxation in a fixed cell, 12 runs (cell with vacuum): from 13 s (42 atoms, 9 k-points, 8 steps) to 4.1 min (140 atoms, 12 k-points, 7 steps) on 16 vCPUs (AMD EPYC), summing to 16 min.", "r²SCAN single point with band energies, 3 runs (cell with vacuum): from 1.8 min (84 atoms, 20 k-points, bands at 22 k-points) to 5.2 min (140 atoms, 15 k-points, bands at 22 k-points) on 16 vCPUs (AMD EPYC), summing to 12 min.", "r²SCAN single point with band energies (14 atoms, 4×4×4 k-mesh, bands at 1 k-point): 4 s on 4 vCPUs (AMD EPYC).", "HSE06 single point with band energies (14 atoms, 4×4×4 k-mesh, bands at 1 k-point): 9 s on 16 vCPUs (AMD EPYC 9R45).", "HSE06 single point, 4 runs (cell with vacuum): from 6.4 min (42 atoms, 16 k-points) to 68 min (84 atoms, 6 k-points) on 16 vCPUs (AMD EPYC), summing to 2.3 h.", "HSE06 single point (84 atoms, 8 k-points, cell with vacuum): 34 min on 32 vCPUs (AMD EPYC).", "Together these used 80 vCPU-hours.", "These runs were for 7 cuts of its faces together."]}}